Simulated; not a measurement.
{"formula": "La2ScIn", "space_group": "I4/mmm", "property": "Bader charges", "method": {"name": "r²SCAN, with Bader's analysis of the density", "program": "our DFT code", "known_error": "In our tests on over 100 crystals, our DFT code's and VASP's mean charges of an element differed by 0.01 e in the median, and by about 0.3 e at most, in perchlorates, where our DFT code's match a calculation with all the electrons."}, "notes": ["A Bader charge is not an oxidation state: in a salt it's usually smaller, and in an alloy it also counts how the atoms share the space.", "Our own script averages the atoms' charges, and gives any maximum of the density on a bond between two like atoms of a non-metal or metalloid to those atoms.", "Electrons between the atoms, as in an electride, count as an atom's unless the density has a maximum there."], "structure": {"cell": {"a": 4.794, "c": 10.277}, "sites": [["La", "4d", 0, 0.5, 0.25], ["Sc", "2a", 0, 0, 0], ["In", "2b", 0, 0, 0.5]], "relaxed_in": "r²SCAN", "starting_structure": "a calculated one from the Alexandria database"}, "values": {"mean_charges_e": {"La": 0.59, "Sc": 0.6, "In": -1.78}, "mean_basin_volumes_Å3": {"La": 28.4, "Sc": 21.2, "In": 40.1}}, "ground_state": {"method": "r²SCAN", "program": "our DFT code", "energy_above_hull_meV_per_atom": 79, "magnetic_order": "none"}, "run_times": {"this_property": ["Our DFT code, r²SCAN single point with Bader charges (4 atoms, 2,025 k-points): 39 s on 4 vCPUs (Intel Xeon)."]}}